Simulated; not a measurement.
{"formula": "C18H15AlCl3P", "space_group": "P-1", "property": "refractive index and optical absorption", "method": {"name": "r²SCAN+rVV10 by independent particles, moved to HSE06's gap, without excitons, local fields, phonons or spin–orbit coupling", "program": "dft", "known_error": "In our tests on three crystals of molecules or rare-gas atoms the refractive index was 6 to 9% too high, partly because their relaxed cells are denser than the measured ones."}, "notes": ["Local fields, which are strong in a molecule or a molecular ion, would lower the index most along its bonds, and can halve the birefringence.", "The onsets rest on HSE06's gap, which is too narrow in such crystals, and leave out excitons, which lower a real edge and so take back much of that error, or reverse it. In our two tests, that gap lay 0.3 and 0.4 eV above the measured edge of absorption.", "Coordinates of k are in the reciprocal axes of the conventional cell.", "The remaining notes are on the crystal's structure and ground state.", "In a crystal of molecules, the gap in r²SCAN+rVV10 was typically 35 to 45% narrower than by G₀W₀ in our tests."], "structure": {"cell": {"a": 9.419, "b": 9.871, "c": 10.136, "alpha": 105.75, "beta": 91.43, "gamma": 97.06}, "sites": [["Al", "2i", 0.1701, 0.1605, 0.3498], ["C", "2i", 0.0452, 0.6983, 0.8504], ["C", "2i", 0.0994, 0.7341, 0.9868], ["C", "2i", 0.133, 0.5983, 0.3059], ["C", "2i", 0.138, 0.6709, 0.7434], ["C", "2i", 0.1921, 0.7332, 0.3847], ["C", "2i", 0.2143, 0.4864, 0.284], ["C", "2i", 0.2373, 0.2582, 0.04], ["C", "2i", 0.2461, 0.7428, 0.0155], ["C", "2i", 0.2624, 0.1179, 0.9856], ["C", "2i", 0.2876, 0.3622, 0.9759], ["C", "2i", 0.2836, 0.678, 0.7731], ["C", "2i", 0.3379, 0.082, 0.868], ["C", "2i", 0.3321, 0.7564, 0.4401], ["C", "2i", 0.3381, 0.7148, 0.909], ["C", "2i", 0.3624, 0.3251, 0.858], ["C", "2i", 0.3555, 0.5103, 0.3398], ["C", "2i", 0.3877, 0.1853, 0.8043], ["C", "2i", 0.4144, 0.6451, 0.4168], ["P", "2i", 0.1423, 0.3056, 0.1944], ["H", "2i", 0.0234, 0.5809, 0.2636], ["H", "2i", 0.0283, 0.7572, 0.0702], ["H", "2i", 0.097, 0.6441, 0.6371], ["H", "2i", 0.1276, 0.8193, 0.4028], ["H", "2i", 0.2241, 0.0367, 0.0348], ["H", "2i", 0.2692, 0.4714, 0.0183], ["H", "2i", 0.2883, 0.7723, 0.1214], ["H", "2i", 0.3544, 0.6569, 0.6894], ["H", "2i", 0.3575, 0.9732, 0.8263], ["H", "2i", 0.3777, 0.8614, 0.5018], ["H", "2i", 0.4009, 0.4056, 0.8082], ["H", "2i", 0.4188, 0.4228, 0.3234], ["H", "2i", 0.4466, 0.157, 0.7125], ["H", "2i", 0.4523, 0.7227, 0.9321], ["H", "2i", 0.4756, 0.3364, 0.5413], ["Cl", "2i", -0.0112, 0.0021, 0.3058], ["Cl", "2i", 0.1778, 0.3078, 0.5475], ["Cl", "2i", 0.3701, 0.0802, 0.3116]], "relaxed_in": "r²SCAN+rVV10", "starting_structure": "a measured one from the Crystallography Open Database"}, "values": {"refractive_index_at_long_wavelengths": 1.78, "electronic_permittivity": 3.16, "refractive_index_at_589_nm": 1.82, "refractive_index_at_589_nm_by_polarisation": {"at 36° from c": 1.75, "at 44° from a": 1.83, "at 46° from a": 1.88}, "birefringence_at_long_wavelengths": 0.118, "birefringence_at_589_nm": 0.132, "abbe_number": 24, "onset_of_direct_absorption_at_1_per_μm_eV": 4.94, "onset_above_band_gap_eV": 0.05, "onset_of_direct_absorption_at_10_per_μm_eV": 4.95, "direct_absorption_at_589_nm_per_μm": 0, "efficiency_of_an_ideal_solar_cell_0.5_μm_thick_by_direct_absorption_percent": 0.0}, "ground_state": {"method": "r²SCAN+rVV10", "program": "dft", "energy_above_hull_meV_per_atom": 146, "magnetic_order": "none"}, "notes_on_the_results": {"notes": ["Every transition is moved up by 0.75 eV, which makes the least direct gap 4.94 eV, as in HSE06. The band gap in HSE06 is 4.89 eV, and without phonons nothing is absorbed between the two.", "The transition across r²SCAN+rVV10's least direct gap, at a point near k = (−0.26, 0.22, 0.13), is weak: its Kane energy 2|p|²/m is 0.46 eV, as a mean over polarisations. The first transition at that point whose mean Kane energy is 1 eV or more lies 0.17 eV higher. But absorption is strong just above that gap, so the transition across the least direct gap doesn't describe the edge.", "Some polarisation reaches 1 per μm at 4.94 eV, and at 5.08 eV all of them do, a spread of 0.14 eV. The first polarisation lies at 29° from a and the last at 37° from b, 78° apart.", "Up to 12 eV, the mean ε₂, smoothed by 0.1 eV, has peaks of 6.2 at 5.7 eV, 1.2 at 7.2 eV, 1.4 at 8.1 eV and 3.2 at 11.4 eV."]}, "run_times": {"this_property": ["HSE06 single point with band energies (76 atoms, 8 k-points, bands at 6 k-points): 41 s on 32 vCPUs (AMD EPYC).", "r²SCAN+rVV10 single point with independent-particle optics (76 atoms, 3×3×3 k-mesh, 319 bands, k·p interpolation between the k-points): 1.9 min on 16 vCPUs (Intel Xeon).", "r²SCAN+rVV10 single point with independent-particle optics (76 atoms, 3×3×3 k-mesh, 1 k-point for the optics, 122 empty bands): 2.3 min on 16 vCPUs (Intel Xeon).", "Together these used 89 vCPU-minutes."]}}